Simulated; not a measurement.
{"formula": "Sr2CaSe3", "space_group": "P-3m1", "property": "band gap", "method": {"name": "HSE06, without phonons or spin–orbit coupling, but for the values that name the coupling", "program": "dft", "known_error": "In our tests on 150 semiconductors to which it gave 1 to 4 eV, HSE06 missed the measured gap by 0.3 eV on average, and was up to about 1 eV too narrow in ionic ones."}, "notes": ["The change that spin–orbit coupling makes to the gap is from HSE06 made self-consistent with it.", "In our tests on 16 gaps under 4 eV, HSE06 with the coupling was 0.2 eV narrower than measured on average, and it can be 1 eV narrower in an ionic crystal."], "structure": {"cell": {"a": 4.334, "c": 10.627}, "sites": [["Sr", "2d", "1/3", "2/3", 0.328], ["Ca", "1a", 0, 0, 0], ["Se", "1b", 0, 0, 0.5], ["Se", "2d", "1/3", "2/3", 0.8446]], "relaxed_in": "r²SCAN+rVV10", "starting_structure": "a calculated one from the Open Quantum Materials Database"}, "values": {"band_gap_eV": 3.0, "gap_type": "indirect", "valence_top_at": "Γ", "conduction_bottom_at": "M", "least_direct_gap_eV": 3.77, "least_direct_gap_at": "M", "band_gap_with_spin_orbit_eV": 2.86, "least_direct_gap_with_spin_orbit_eV": 3.64}, "ground_state": {"method": "r²SCAN+rVV10", "program": "dft", "energy_above_hull_meV_per_atom": 9, "band_gap_eV": 2.52, "magnetic_order": "none"}, "run_times": {"this_property": ["HSE06 single point with band energies (6 atoms, 81 k-points, bands at 2 k-points): 23 s on 16 vCPUs (AMD EPYC).", "r²SCAN+SOC single point with band energies (6 atoms, 50 k-points, with a search for the band edges over many further k-points): 7 s on 16 vCPUs (AMD EPYC).", "HSE06+SOC single point with band energies (6 atoms, 81 k-points, bands at 1 k-point): 2.6 min on 16 vCPUs (AMD EPYC).", "r²SCAN single point, 2 runs (6 atoms): 5 s (81 k-points) and 7 s (243 k-points) on 4 vCPUs (AMD EPYC).", "r²SCAN single point with band energies, 2 runs (6 atoms, 81 k-points): 6 s (bands at 11 k-points) and 12 s (bands at 58 k-points) on 4 vCPUs (AMD EPYC).", "Together these used 51 vCPU-minutes."]}}